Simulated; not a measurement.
{"formula": "Ca3Ga2Ge3", "space_group": "Cmcm", "property": "optical response and colour of a metal", "method": {"name": "r²SCAN", "program": "dft", "known_error": "In our tests on 21 metals, its reflectance near 633 nm missed the measured one by 4 percentage points in the median, but by 19 to 28 in copper, TiN and AuAl₂, and in an earlier test by 38 in VN."}, "notes": ["The spectrum is that of independent particles, without local fields or spin–orbit coupling. The free electrons' damping isn't calculated, but taken as 0.1 eV. The transitions between bands are smeared by 0.1 eV, and their lifetimes, which would smooth peaks and dips, are left out.", "A reflectance is a flat surface's at normal incidence, and the colour is that of its mirror reflection in daylight. They and ε are means over polarisations. The film is free-standing and has that mean ε, and the sunlight is AM1.5G. The sphere is far smaller than the wavelength, and a value for a range is a mean over photon energy.", "The lowest plasmon is taken as the first energy at which ε₁ rises through zero with an ε₂ under 2, or under 5 if that zero is sharp. The strongest peak of energy loss can lie far higher. Over 8 eV ε₁ often grazes zero, so the plasmon can be many eV wide, and another zero could have counted. Its energy hasn't been tested against measurement."], "structure": {"cell": {"a": 4.281, "b": 11.442, "c": 15.041}, "sites": [["Ca", "4c", 0, 0.0466, 0.25], ["Ca", "8f", 0, 0.3436, 0.1081], ["Ga", "8f", 0, 0.3801, 0.6258], ["Ge", "4c", 0, 0.7721, 0.25], ["Ge", "8f", 0, 0.096, 0.0373]], "relaxed_in": "r²SCAN", "starting_structure": "a calculated one from the Alexandria database"}, "values": {"unscreened_plasma_energy_of_free_electrons_eV": 2.76, "least_unscreened_plasma_energy_over_polarisations_eV": 2.15, "polarisation_of_plasmon_and_onset": "along b", "lowest_plasmon_eV": 13.76, "interband_onset_eV": null, "reflectance_percent": {"450 nm": 47, "550 nm": 46, "633 nm": 43, "650 nm": 43}, "permittivity_at_633_nm": {"ε1": 9.1, "ε2": 15}, "interband_ε2": {"0.5 eV": 29, "0.75 eV": 25, "1 eV": 18, "1.25 eV": 9.3, "1.5 eV": 10, "2 eV": 15, "3 eV": 17, "5 eV": 7.2}, "colour_CIELAB": {"L*": 73, "a*": -1, "b*": -1, "C*": 2}, "sunlight_absorbed_by_an_opaque_piece_percent": 54, "daylight_through_a_10_nm_film_percent": 27, "width_of_hyperbolic_range_eV": 0.0, "absorption_of_a_small_sphere_in_water_um2_per_um3": {"400 to 700 nm": 12, "700 to 1350 nm": 6.9}, "mean_interband_ε2_from_800_to_2500_nm": 18}, "ground_state": {"method": "r²SCAN", "program": "dft", "energy_above_hull_meV_per_atom": 87, "magnetic_order": "none"}, "notes_on_the_results": {"notes": ["The free electrons' plasma energy is 2.76 eV (3.0 along a, 3.0 along b and 2.1 along c). The plasmon is given for light polarised along b, where the crystal conducts best. That polarisation's ε₁ first rises through zero at 0.68 eV, but with an ε₂ of 21 that is too damped to count as a plasmon. The lowest zero that is sharp, or has little loss, is the plasmon at 13.76 eV.", "Up to 8 eV, the mean ε₂ of the transitions between bands has a local peak of 18 at 2.9 eV. For light polarised along b, the ε₂ of the transitions between bands is already over 1 at 0.3 eV, the lowest energy that is looked at, so no onset is given. A clear window, in which it stays under 1 just above the plasmon, is looked for only where the plasmon lies under 5 eV.", "At 633 nm, depending on the polarisation, it reflects 38% along a, 44% along b and 48% along c, a contrast of 10 points.", "Between 0.5 and 5 eV, a small sphere of it in water absorbs with its most prominent peak at 1.17 eV, where its cross-section for each volume is 11 μm² per μm³ and ε is −0.75 + 8.1i for the polarisation that absorbs most. By 5 eV that cross-section has risen further, to 74. The sphere's plasmon needs ε₁ near −3.5 and a small ε₂.", "From 0.39 eV to 1.18 eV, ε₁ is negative for one polarisation and positive for another, and that is the widest of several such stretches. But to count as hyperbolic it has to be larger in size than ε₂ in both, and no such range is 0.05 eV wide. Within that stretch it comes nearest at 0.81 eV, where ε is −9.9 + 26i along a, 0.54 + 23i along b and 6.6 + 29i along c."]}, "run_times": {"this_property": ["r²SCAN single point with independent-particle optics (16 atoms, 160 k-points, 40-point k-mesh for the optics, 233 bands, k·p interpolation between the k-points): 5.7 min on 4 vCPUs (Intel Xeon)."]}}